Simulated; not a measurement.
{"formula": "BiCuS2", "space_group": "R-3m", "property": "band gap", "method": {"name": "HSE06, without phonons or spin–orbit coupling, but for the values that name the coupling", "program": "our DFT code", "known_error": "In our tests on 56 compounds of Tl, Pb or Bi, HSE06 without spin–orbit coupling missed the measured gap by 0.5 eV on average, and was usually too wide."}, "notes": ["HSE06's band edges were sought on its k-mesh, at points where the ground state's bands lie at or near their edges, and where its own levels pointed to a narrower gap. So a place that symmetry doesn't fix is usually taken from those bands, and is only rough.", "The change that spin–orbit coupling makes to the gap is from HSE06 made self-consistent with it.", "In our tests on 16 gaps under 4 eV, HSE06 with the coupling was 0.2 eV narrower than measured on average, and it can be 1 eV narrower in an ionic crystal.", "Coordinates of k are in the reciprocal axes of the conventional cell."], "structure": {"cell": {"a": 4.152, "c": 21.468}, "sites": [["Bi", "3a", 0, 0, 0], ["Cu", "3b", 0, 0, 0.5], ["S", "6c", 0, 0, 0.4021]], "relaxed_in": "r²SCAN+rVV10", "starting_structure": "a calculated one from the Alexandria database"}, "values": {"band_gap_eV": 1.64, "gap_type": "indirect", "valence_top_at": "near k = (0.29, 0.29, 1.5)", "conduction_bottom_at": "Γ", "least_direct_gap_eV": 2.46, "least_direct_gap_at": "Γ", "band_gap_with_spin_orbit_eV": 1.04, "least_direct_gap_with_spin_orbit_eV": 1.84}, "measured": ["Measured on CuBiS2 (Pnma): band gap 1.65 eV (approximate value).", "Measured on CuBiS2 (Pnma): band gap 1.65 eV."], "ground_state": {"method": "r²SCAN+rVV10", "program": "our DFT code", "energy_above_hull_meV_per_atom": 130, "band_gap_eV": 1.08, "band_gap_with_spin_orbit_eV": 0.54, "magnetic_order": "none"}, "repeats": [{"of": "relaxation and ground state", "report": ["VASP relaxed BiCuS₂ again in r²SCAN+rVV10, from our DFT code's structure but with its own starting spins, with VASP's own PAW files and energies of the elements. Our DFT code's values are in brackets.", "It has space group R-3m, with a = 4.150 Å (4.152 Å), c = 21.486 Å (21.468 Å), and no atom shifted by more than 0.003 Å within the cell.", "Formation energy: −0.245 eV per atom (−0.241).", "Volume: 26.71 Å³ per atom (26.71).", "Gap in HSE06: 1.66 eV (1.64).", "Gap in r²SCAN+rVV10: 1.09 eV (1.08).", "For the gap, VASP ran HSE06 on a coarse k-mesh. Its gap is corrected by the change in our DFT code's from that mesh to the ground state's, which is −0.01 eV."], "run_times": {"this_calculation": ["The learned potential PET-OMat, finite-difference Hessian to precondition DFT's relaxation (4 atoms): 9 s on 4 vCPUs (Intel Xeon).", "Our DFT code, HSE06 single point with band energies (4 atoms, 36 k-points, bands at 2 k-points): 8 s on 16 vCPUs (Intel Xeon)."]}}], "notes_on_the_results": {"notes": ["The remaining notes are on the crystal's structure and ground state.", "The crystal lies 130 meV per atom above another structure of this formula, a measured one (COD 9003581) in space group Pnma."]}, "run_times": {"this_property": ["Our DFT code, HSE06 single point with band energies, 2 runs (4 atoms): 6 s (32 k-points, bands at 1 k-point) and 17 s (196 k-points, bands at 3 k-points) on 16 vCPUs (AMD EPYC).", "Our DFT code, HSE06+SOC single point with band energies (4 atoms, 32 k-points, bands at 1 k-point): 26 s on 16 vCPUs (Intel Xeon).", "Together these used 13 vCPU-minutes."]}}